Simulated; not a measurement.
{"formula": "RbErZnTe3", "space_group": "Cmcm", "property": "dielectric response", "method": {"name": "r²SCAN perturbation theory for the field, and r²SCAN+rVV10 finite displacements for the vibrations, at 0 K", "program": "our DFT code", "known_error": "In our tests against measurements, in r²SCAN, electronic permittivities of main-group and closed-shell compounds were typically 4% too high (65 crystals), and static ones under 20 were 4% off (85, mostly measured at room temperature), but no tested crystal had 4f in the core without being an oxide."}, "notes": ["The indices and the reflectance, at normal incidence, hold well below the gap and above the vibrations, and the polarisability is by Clausius and Mossotti's relation. A single permittivity is a mean over directions, and the single index and the reflectance follow from the mean electronic permittivity. The principal indices are listed lowest first, and the birefringence is their spread.", "Tensors have x along a and y in the plane of a and b, and a Born tensor is that of the atom at its site's listed position, with a row for each direction of the field. An element's sites are numbered in the structure's order.", "The listed frequencies are harmonic, at Γ and transverse, with each degenerate set given once. Stability away from Γ wasn't calculated.", "The values leave out spin–orbit coupling.", "The remaining notes are on the crystal's structure and ground state.", "Er is calculated as trivalent, with its 4f electrons held in the core, so their moment and levels are left out. Its PAW file is pslibrary's, regenerated with an added f projector that was set by agreement with VASP.", "The gap in r²SCAN+rVV10 is typically 20 to 30% too narrow, by our tests.", "With spin–orbit coupling a gap in r²SCAN+rVV10 is usually too narrow, so it needn't be nearer the real one than the gap without.", "The ground state's values with spin–orbit coupling are our DFT code's without it, plus the changes that VASP finds in r²SCAN, since our DFT code can't add it with our PAW files that hold 4f electrons in the core."], "caution": "The crystal's structure or ground state is in some doubt; see the notes after the results.", "values": {"static_permittivity": 11.7, "electronic_permittivity": 6.19, "ionic_permittivity": 5.46, "refractive_index": 2.49, "principal_refractive_indices": [2.196, 2.621, 2.625], "birefringence": 0.429, "reflectance_below_the_gap": 0.182, "electronic_polarisability_Å3_per_formula_unit": 30.2, "static_permittivity_tensor": [[13.6, 0, 0], [0, 7.11, 0], [0, 0, 14.2]], "electronic_permittivity_tensor": [[6.89, 0, 0], [0, 4.82, 0], [0, 0, 6.87]], "born_charges_e": [{"site": "Rb", "mean": 1.37, "tensor": [[1.08, 0, 0], [0, 1.78, 0], [0, 0, 1.26]]}, {"site": "Er", "mean": 3.52, "tensor": [[4.47, 0, 0], [0, 1.62, 0.49], [0, 0.42, 4.46]]}, {"site": "Zn", "mean": 1.52, "tensor": [[1.94, 0, 0], [0, 0.72, 0], [0, 0, 1.9]]}, {"site": "Te1", "mean": -2.19, "tensor": [[-2.28, 0, 0], [0, -1.13, 0], [0, 0, -3.16]]}, {"site": "Te2", "mean": -2.11, "tensor": [[-2.6, 0, 0], [0, -1.5, 0.07], [0, 0.08, -2.23]]}], "infrared_active_frequencies_cm-1": [28, 58, 64, 64, 69, 72, 81, 97, 106, 124, 124, 131, 134, 143, 186, 190], "permittivity_that_each_adds": [0.11, 0.02, 0.0, 0.03, 0.9, 0.01, 0.56, 0.0, 1.74, 1.18, 0.03, 0.47, 0.12, 0.1, 0.08, 0.11], "other_optical_frequencies_cm-1": [40, 47, 48, 55, 65, 71, 76, 93, 98, 105, 110, 119, 129, 129, 134, 167, 190], "highest_polar_longitudinal_frequency_cm-1": 198}, "structure": {"cell": {"a": 4.347, "b": 15.965, "c": 11.511}, "sites": [["Rb", "4c", 0, 0.2521, 0.25], ["Er", "4a", 0, 0, 0], ["Zn", "4c", 0, 0.5389, 0.25], ["Te", "4c", 0, 0.9358, 0.25], ["Te", "8f", 0, 0.3725, 0.5575]], "relaxed_in": "r²SCAN+rVV10", "starting_structure": "a calculated one from the Open Quantum Materials Database"}, "ground_state": {"method": "r²SCAN+rVV10", "program": "our DFT code", "energy_above_hull_meV_per_atom": 0, "magnetic_order_without_4f_moments": "none"}, "notes_on_the_results": {"notes": ["Of the 5.46 that the ions add to the mean permittivity, 1.74 comes from the vibration at 106 cm⁻¹ (kinetic energy 51% Te and 46% Er), 1.18 from that at 124 cm⁻¹ (47% Te, 41% Er and 11% Zn) and 0.90 from that at 69 cm⁻¹ (36% Te, 28% Rb, 22% Er and 13% Zn). The lowest vibration that adds 0.1 or more is at 28 cm⁻¹ (43% Te, 33% Er and 24% Rb), and adds 0.11. The polar vibrations' mean frequency, weighted by what each adds and taken over inverse squares, is 88 cm⁻¹.", "The lowest optical vibration's kinetic energy is 43% Te, 33% Er and 24% Rb, and the highest one's 71% Zn and 29% Te.", "The structure's symmetry forbids piezoelectricity.", "The remaining notes are on the crystal's structure and ground state.", "The ground state's band edges weren't searched for again with spin–orbit coupling, so its gap with that may be too wide."]}, "run_times": {"this_property": ["Our DFT code, r²SCAN+rVV10 finite-difference Γ-point phonons with their ground state (12 atoms, 48 k-points): 7.0 min on 16 vCPUs (AMD EPYC).", "Our DFT code, r²SCAN DFPT permittivity and Born charges with their ground state (12 atoms, 48 k-points, 768-point k-mesh for the field's response in a reduced basis): 7.3 min on 16 vCPUs (AMD EPYC).", "Together these used 3.8 vCPU-hours."]}}